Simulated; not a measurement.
{"formula": "Cs2CuBrCl3", "space_group": "I4mm", "property": "magnetic ground state among collinear orders", "method": {"name": "r²SCAN+rVV10", "program": "dft", "known_error": "On oxides and halides that come out as metals without a U in our tests, it told rightly whether a magnet has a net moment or is an antiferromagnet in 25 of 44, and gave moments to 32 of 38 that have no magnetic order. Its competing phases and elements may have used any of our builds. Put on one zero, their energies agreed within 0.13 meV per atom in nine of ten, but about one magnetic run in fifty ended in another state."}, "notes": ["The moments are spins alone, and a site's is that within a sphere whose radius is about 0.4 of its atom's shortest bond.", "A label such as Cl1 counts that element's sites, in the structure's order.", "Without a U, r²SCAN+rVV10 can turn an insulating oxide or halide with moments into a metal.", "r²SCAN+rVV10 can give a metal moments that are too large, or that the real one lacks, and can choose the wrong order."], "caution": "Some of these results are doubtful; see the notes after them.", "values": {"magnetic_order": "ferromagnetic", "kind_of_order_is_decided_in_this_method": false, "net_moment_μB_per_formula_unit": 1.0, "magnetisation_T": 0.055, "site_moments_μB": {"Cu": 0.57, "Br": 0.08, "Cl1": 0.07, "Cl2": 0.1}, "spin_polarisation_at_fermi_level_percent": -100, "whole_band_gap_of_the_insulating_spin_eV": 3.98, "list_of_orders": [{"order": "spins opposed in none of the Cu–Cu pairs at 5.08 Å and all at 9.03 Å", "energy_meV_per_magnetic_atom": -0.3}, {"order": "spins opposed in none of the Cu–Cu pairs at 5.08 Å and half at 9.03 Å", "energy_meV_per_magnetic_atom": 0.0}, {"order": "parallel spins", "energy_meV_per_magnetic_atom": 0}, {"order": "spins opposed in 1/4 of the Cu–Cu pairs at 5.08 Å and 3/4 at 9.03 Å", "energy_meV_per_magnetic_atom": 9.3}, {"order": "spins opposed in all of the Cu–Cu pairs at 5.08 Å and half at 9.03 Å", "energy_meV_per_magnetic_atom": 62}]}, "structure": {"cell": {"a": 5.077, "c": 16.565}, "sites": [["Cs", "2a", 0, 0, 0], ["Cs", "2a", 0, 0, 0.2806], ["Cu", "2a", 0, 0, 0.6358], ["Br", "2a", 0, 0, 0.7856], ["Cl", "2a", 0, 0, 0.496], ["Cl", "4b", 0, 0.5, 0.1382]], "relaxed_in": "r²SCAN+rVV10", "starting_structure": "a calculated one from the Materials Project"}, "ground_state": {"method": "r²SCAN+rVV10", "program": "dft", "energy_above_hull_meV_per_atom": 25}, "notes_on_the_results": {"notes": ["By their coarse meshes of k-points, the list's energies can be several meV off.", "The polarisation is averaged over about 0.1 eV, and is negative since it favours the minority spin.", "The magnetic order is undecided, since the lowest states are too close to rank with confidence. One of them has opposed spins and no net moment, and the values are for another. The pairs that Cl bridges at over 140° are Cu–Cl–Cu at 5.08 Å (178°).", "This is the lowest state found from seven collinear starts. The list's distances and energies, per Cu, are from rougher runs with fewer k-points, on the structure relaxed from parallel spins. With the full k-points, and relaxed only where that promised a gain, the best other state lies 0.2 meV per Cu higher. The list leaves out further states, from +44 up.", "The Cu ions lie on a symmetry axis and, by a rough count from the net moment, may have their d level partly filled, and no run started from a Jahn–Teller distortion that alternates from ion to ion. So r²SCAN+rVV10 could have missed a gap that needs such a distortion, or an order of the orbitals or charges.", "It is a half-metal, with its gap in the majority spin."]}}